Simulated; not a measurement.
{"formula": "MnAl6Si4O19", "space_group": "P2_1/m", "property": "altermagnetism and spin splitting", "method": {"name": "r²SCAN+U (U = 1.7 eV on Mn)", "program": "dft", "known_error": "Its classing of a given order agreed with a second analysis for all 137 antiferromagnets in our tests, so it is as sure as the calculated order and structure."}, "notes": ["These values belong to the calculated collinear order, which may well not be the real one, and another order would have others.", "In the calculated order, spins are opposed in all of the Mn–Mn pairs at 5.32 Å and in none at 5.68 Å. The real crystal's pattern can be another.", "The remaining notes are on the crystal's structure and ground state.", "In our tests on oxides, the gap in r²SCAN with a U missed measured ones by 0.5 eV on average, and was about as often too wide as too narrow.", "r²SCAN+U can choose the wrong magnetic order, or give one to a crystal that really has none."], "values": {"is_altermagnet": false, "largest_spin_moment_within_a_sphere_μB": 2.6}, "structure": {"cell": {"a": 9.504, "b": 5.684, "c": 11.779, "beta": 107.89}, "sites": [["Mn", "2e", 0.1359, 0.25, 0.374], ["Al", "2e", 0.1785, 0.25, 0.0955], ["Al", "2e", 0.4083, 0.25, 0.865], ["Al", "4f", 0.0922, 0.0025, 0.8338], ["Al", "4f", 0.4341, 0.0085, 0.3076], ["Si", "2e", 0.6042, 0.25, 0.1509], ["Si", "2e", 0.6717, 0.25, 0.5335], ["Si", "2e", 0.8238, 0.25, 0.9059], ["Si", "2e", 0.9919, 0.25, 0.5822], ["O", "2e", 0.0454, 0.25, 0.1744], ["O", "2e", 0.1265, 0.25, 0.5232], ["O", "2e", 0.2179, 0.25, 0.845], ["O", "2e", 0.3399, 0.25, 0.2098], ["O", "2e", 0.5137, 0.25, 0.0124], ["O", "2e", 0.5172, 0.25, 0.5987], ["O", "2e", 0.5497, 0.25, 0.398], ["O", "2e", 0.6673, 0.25, 0.8052], ["O", "2e", 0.7812, 0.25, 0.1659], ["O", "2e", 0.8276, 0.25, 0.4914], ["O", "2e", 0.9632, 0.25, 0.8536], ["O", "4f", 0.0108, 0.012, 0.6683], ["O", "4f", 0.1586, 0.5134, 0.0118], ["O", "4f", 0.2836, 0.0115, 0.3878], ["O", "4f", 0.4293, 0.5066, 0.7868]], "relaxed_in": "r²SCAN+U (U = 1.7 eV on Mn)", "starting_structure": "a calculated one from the Alexandria database"}, "ground_state": {"method": "r²SCAN+U", "program": "dft", "energy_above_hull_meV_per_atom": 74, "magnetic_order": "antiferromagnetic"}, "notes_on_the_results": {"notes": ["It isn't an altermagnet, since an inversion takes one spin's atoms to the other's, which makes the two spins' bands the same at every k-point. None of the orders that were searched is one."]}}